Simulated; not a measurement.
{"formula": "C11H10N4O", "space_group": "Aea2", "property": "electric field gradients and quadrupole couplings", "method": {"name": "r²SCAN+rVV10", "program": "dft", "known_error": "In our tests on 74 crystals, 83 quadrupole couplings of various elements lay typically 10% from the measured ones, and within 25% four times in five, though small ones can be far off."}, "notes": ["The gradients are for atoms at rest. Vzz is the tensor's principal value of largest size. A coupling is the size of eQVzz/h, for the isotope's tabulated quadrupole moment Q (Stone, IAEA, INDC(NDS)-0833, 2021). A site's number counts its element's sites in the structure's order.", "Our tests had no ²H, and no ¹⁴N in a molecule. Where water or a CH₃, NH₃ or NH₄ group turns, a measured coupling is an average, and can be far smaller.", "The remaining notes are on the crystal's structure and ground state.", "In a crystal of molecules, the gap in r²SCAN+rVV10 was typically 35 to 45% narrower than by G₀W₀ in our tests."], "caution": "Some of these results are doubtful; see the notes after them.", "values": {"sites": {"C1": {"Vzz_1e21_V_per_m2": 2.13, "asymmetry": 0.65}, "C2": {"Vzz_1e21_V_per_m2": -2.97, "asymmetry": 0.29}, "C3": {"Vzz_1e21_V_per_m2": 2.29, "asymmetry": 0.97}, "C4": {"Vzz_1e21_V_per_m2": 3.08, "asymmetry": 0.22}, "C5": {"Vzz_1e21_V_per_m2": 2.43, "asymmetry": 0.72}, "C6": {"Vzz_1e21_V_per_m2": 3.04, "asymmetry": 0.09}, "H1": {"Vzz_1e21_V_per_m2": 2.76, "asymmetry": 0.26, "isotope": "2H", "quadrupole_coupling_size_MHz": 0.191, "highest_NQR_line_MHz": 0.156}, "H2": {"Vzz_1e21_V_per_m2": 2.83, "asymmetry": 0.06, "isotope": "2H", "quadrupole_coupling_size_MHz": 0.195, "highest_NQR_line_MHz": 0.149}, "H3": {"Vzz_1e21_V_per_m2": 2.85, "asymmetry": 0.08, "isotope": "2H", "quadrupole_coupling_size_MHz": 0.197, "highest_NQR_line_MHz": 0.151}, "H4": {"Vzz_1e21_V_per_m2": 2.83, "asymmetry": 0.09, "isotope": "2H", "quadrupole_coupling_size_MHz": 0.195, "highest_NQR_line_MHz": 0.151}, "H5": {"Vzz_1e21_V_per_m2": 2.87, "asymmetry": 0.05, "isotope": "2H", "quadrupole_coupling_size_MHz": 0.199, "highest_NQR_line_MHz": 0.152}, "O": {"Vzz_1e21_V_per_m2": -14.8, "asymmetry": 0.36, "isotope": "17O", "quadrupole_coupling_size_MHz": 9.14, "highest_NQR_line_MHz": 2.68}, "N1": {"Vzz_1e21_V_per_m2": -8.01, "asymmetry": 0.37, "Vzz_axis": "at 89° to the line to its nearest atom, an H", "isotope": "14N", "quadrupole_coupling_size_MHz": 3.96, "highest_NQR_line_MHz": 3.34}, "N2": {"Vzz_1e21_V_per_m2": -9.08, "asymmetry": 0.29, "Vzz_axis": "at 58° to its shortest bond (to C)", "isotope": "14N", "quadrupole_coupling_size_MHz": 4.49, "highest_NQR_line_MHz": 3.7}}}, "structure": {"cell": {"a": 13.409, "b": 6.921, "c": 9.9}, "sites": [["C", "4a", 0, 0, 0], ["C", "8b", 0.0918, 0.1953, 0.4733], ["C", "8b", 0.0946, 0.1409, 0.6098], ["C", "8b", 0.1318, 0.066, 0.3792], ["C", "8b", 0.1698, 0.3502, 0.06], ["C", "8b", 0.1723, 0.3937, 0.9231], ["H", "8b", 0.0694, 0.3995, 0.3257], ["H", "8b", 0.0649, 0.2356, 0.6865], ["H", "8b", 0.128, 0.0994, 0.2725], ["H", "8b", 0.1992, 0.214, 0.0971], ["H", "8b", 0.204, 0.292, 0.8518], ["O", "4a", 0, 0, 0.1239], ["N", "8b", 0.0508, 0.3662, 0.4239], ["N", "8b", 0.1311, 0.4711, 0.1511]], "relaxed_in": "r²SCAN+rVV10", "starting_structure": "a measured one from the Crystallography Open Database"}, "ground_state": {"method": "r²SCAN+rVV10", "program": "dft", "energy_above_hull_meV_per_atom": 190, "magnetic_order": "none"}, "notes_on_the_results": {"notes": ["By Löwdin's projections, N1's p orbital along the axis of Vzz holds 1.62 electrons, and the two across it 1.24 each on average; N2's p orbital along the axis of Vzz holds 1.60 electrons, and the two across it 1.16 each on average. These counts move charge from anions to cations, so they compare only between sites with like neighbours, and to about 0.03 electron. In our tests such counts followed large changes of a gradient, but not always those of about 10%.", "Where the asymmetry is near 1, Vzz's sign and axis say little."]}, "run_times": {"this_property": ["r²SCAN+rVV10 single point with electric field gradients (52 atoms, 108 k-points): 16 s on 16 vCPUs (AMD EPYC).", "r²SCAN+rVV10 single point (52 atoms, 108 k-points): 25 s on 16 vCPUs (AMD EPYC).", "Together these used 11 vCPU-minutes."]}}